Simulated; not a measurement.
{"formula": "Ca3Pb", "space_group": "Pm-3m", "property": "optical response and colour of a metal", "method": {"name": "r²SCAN", "program": "dft", "known_error": "In our tests on 21 metals, its reflectance near 633 nm missed the measured one by 4 percentage points in the median, but by 19 to 28 in copper, TiN and AuAl₂, and in an earlier test by 38 in VN."}, "notes": ["The spectrum is that of independent particles, without local fields or spin–orbit coupling. The free electrons' damping isn't calculated, but taken as 0.1 eV. The transitions between bands are smeared by 0.1 eV, and their lifetimes, which would smooth peaks and dips, are left out.", "A reflectance is a flat surface's at normal incidence, and the colour is that of its mirror reflection in daylight. They and ε are means over polarisations. The film is free-standing and has that mean ε, and the sunlight is AM1.5G. The sphere is far smaller than the wavelength, and a value for a range is a mean over photon energy."], "caution": "Some of these results are doubtful; see the notes after them.", "values": {"unscreened_plasma_energy_of_free_electrons_eV": null, "lowest_plasmon_eV": null, "interband_onset_eV": null, "reflectance_percent": {"450 nm": 55, "550 nm": 58, "633 nm": 54, "650 nm": 53}, "permittivity_at_633_nm": {"ε1": 9.8, "ε2": 27}, "interband_ε2": {"0.5 eV": 11, "0.75 eV": 10, "1 eV": 13, "1.25 eV": 13, "1.5 eV": 18, "2 eV": 27, "3 eV": 9.9, "5 eV": 3.2}, "colour_CIELAB": {"L*": 80, "a*": -4, "b*": 2, "C*": 4}, "sunlight_absorbed_by_an_opaque_piece_percent": 50, "daylight_through_a_10_nm_film_percent": 18, "absorption_of_a_small_sphere_in_water_um2_per_um3": {"400 to 700 nm": 17, "700 to 1350 nm": 3.1}, "mean_interband_ε2_from_800_to_2500_nm": 13}, "structure": {"cell": {"a": 5.04}, "sites": [["Ca", "3c", 0, 0.5, 0.5], ["Pb", "1a", 0, 0, 0]], "relaxed_in": "r²SCAN", "starting_structure": "a calculated one from the Materials Project"}, "ground_state": {"method": "r²SCAN", "program": "dft", "energy_above_hull_meV_per_atom": 53, "magnetic_order": "none"}, "notes_on_the_results": {"notes": ["In this method it is a semimetal, whose few free carriers depend on how the Fermi level is smeared. Their plasma energy comes out about 0.4 eV, which is too rough to count as a value, and the plasmon gets none either.", "Up to 8 eV, the mean ε₂ of the transitions between bands has local peaks of 26 at 2.0 eV, 13 at 3.8 eV and 2.7 at 7.1 eV. It is already over 1 at 0.3 eV, the lowest energy that is looked at, so no onset is given.", "Between 0.5 and 5 eV, a small sphere of it in water absorbs with its most prominent peak at 3.32 eV, where its cross-section for each volume is 48 μm² per μm³ and ε is −1.7 + 6.9i. By 5 eV that cross-section has risen further, to 158. The sphere's plasmon needs ε₁ near −3.5 and a small ε₂.", "The remaining notes are on the crystal's structure and ground state.", "Only estimates put some other structures of this formula higher, so one may still be lower. They rest partly on a stored DFT result in the DFT code's r²SCAN+rVV10, shifted by a fit to the scale of the DFT code's r²SCAN, and partly on a structure that a learned potential relaxed, and DFT didn't.", "The ground state's bands, in r²SCAN, touch or overlap only slightly, and that functional can close a real gap.", "Spin–orbit coupling takes the ground state's density of states at the Fermi level from 0.07 to 0.02 per eV per atom."]}, "run_times": {"this_property": ["r²SCAN single point with independent-particle optics (4 atoms, 256 k-points, 50 empty bands): 92 s on 4 vCPUs (AMD EPYC)."]}}